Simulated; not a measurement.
{"title": "Selective deposition: a molecule's loss from a full layer of OctPO₃H₂ [octylphosphonic acid] on bare Cu(111), by heat", "notation": "A star marks what is bound to the surface. Where an atom or a bond is called the face's, it may be the layer's.", "scope": "Only a few sorts of loss were searched, and “the by-product” is whatever leaves the layer. The molecule's going back as it came isn't among them. What a scission leaves on the metal wasn't followed further. No other isomer of what leaves was searched.", "series": [{"series": "Selective deposition: a molecule's loss from a layer of OctPO₃H₂ [octylphosphonic acid] on each surface, by heat", "what_changes": "the surface"}, {"series": "Selective deposition: a molecule's loss from a layer of each inhibitor on bare Cu(111), by heat", "what_changes": "the inhibitor"}], "method": {"slab": "The slab was cut from the bulk crystal, with 4 atomic layers. The lowest 2 are held at the bulk's places. Its pattern was then repeated in a wider cell. It carries a layer of PC₈H₁₈O₃ from OctPO₃H₂, held by O–Cu bonds (OctPO₃H₂ → PC₈H₁₈O₃* + ½ H₂), with 8 in the cell, or 5.4 per nm². Learned potentials proposed that packing, and it's full by our own criterion. For each sort of loss up to three molecules were tried, from the half that the potential finds better held (or the nearest pairs, for a disulfide), and the easiest is given. A weaker one may go sooner, and the last ones later. For this record DFT relaxed all but the 54 held atoms of the slab's 348 (Cu₁₀₈P₈C₆₄H₁₄₄O₂₄), in a periodic cell of 13.08 by 13.08 Å at 120° (1.48 nm²) that is 35 Å high.", "dft": "Plane-wave PAW DFT, with a cutoff of 540 eV (around which the plane waves fade out), a 2×2 mesh of k-points shifted from Γ by 0.5 and 0.5 of a step, Gaussian smearing of 0.2 eV and a dipole correction. Structures were converged on r²SCAN+rVV10's own forces, to 0.03 eV/Å unless a doubt says otherwise, by our optimiser, in which a learned potential only chooses the next point. Each energy is then a single point with a search for lower electronic states, magnetic ones included. The values in optB88-vdW, rev-vdW-DF2 and RPBE are such single points on r²SCAN+rVV10's structures, and not those methods' own minima or saddles. RPBE has no dispersion term, so can put a state that dispersion binds, as it does a large adsorbed molecule, far too high.", "search_for_reactions": "The sorts of reaction were chosen by rule, from the molecule's groups and the face's sites. Each was searched with the potential PET-MAD (PET-MAD-S 1.6, learned from r²SCAN without spin), with D3(BJ) added, from many conformers at a few sites of each kind, by climbing from half-made bonds and by driving them. DFT followed the likeliest paths of the likeliest sorts, going by their tops and by how firmly their products are held. A product is its own path's, and a lower one may lie at another site. A saddle has a negative curvature in DFT, and was followed down on both sides. No barrier was searched for between the layer and a path's own start. A lower path, or another reaction altogether, may exist.", "warnings": "The optimiser's points go through the program's interface for dynamics, which can warn of a trajectory's energy whenever the search jumps to an unrelated structure. A real change of electronic state at a given structure shows against its single point, and is then listed as a doubt.", "states": "All of these are r²SCAN+rVV10's, unless a key names another method. An atom's number is its place in the cell, and a bonded neighbour is any atom within about 1.3 times the sum of the covalent radii, which at a saddle can be a mere contact. Energies count from the surface before the step, with any arriving gas far away. An imaginary wavenumber is from DFT's curvature along a direction that the optimiser's model gave, so its size is a lower limit. The dipole is the whole cell's, and is positive where its positive end is on top. Lists of vibrations hold the other atoms still, and so can give a smaller imaginary one. Positions are those of the molecule and the atoms that hold it, with the vacuum along +z."}, "known_errors": ["This method's transition states missed our check against measurements: r²SCAN+rVV10 put 18 of 19, mostly of small molecules on silicon and metals, lower against the gas than experiments do, and was off by 0.38 eV on average (76% of their mean size, or 3.7 decades in a rate at 250 °C), and rev-vdW-DF2 by 0.30 eV (59%). A second check judged r²SCAN+rVV10's mean errors by pass marks that we fixed beforehand. Its measurements are mostly of small molecules, and its desorptions mostly of weakly bound ones, near 200 K. The 55 free-energy barriers to desorption from metals were 22% off, mostly too high, which passes, but is no better than guessing one value for all (rev-vdW-DF2 was 30% off, mostly too low, and misses). Without Au and Ag r²SCAN+rVV10's error is 32%, which would miss. The 31 on bare oxides and graphite were 18% off, which passes (rev-vdW-DF2 was 29% off, and misses). The 20 prefactors of desorption were 1.5 decades off, mostly too high, which only just passes, but is no better than guessing one value for all. The 16 free-energy barriers to a first reaction on metals were 26% off, mostly too low, which misses (rev-vdW-DF2 was 26% off, mostly too low, and misses). The 14 free-energy barriers to a layer's decomposition on metals were 51% off, mostly too high, which misses, and is no better than guessing one value for all (rev-vdW-DF2 was 50% off, and misses). The worst was four times too high, in a perfect layer that left its fragments no free site, and 3 more layers gave no value. The 10 chances that a precursor reacts at a collision were 4.2 decades off, too high in 8, which misses, and is no better than guessing one value for all (rev-vdW-DF2 was 4.0 decades off, too high in 8, and misses). About half of those references are our estimates from the dose that saturates a face, whereas the calculation is for its best site. The 12 chances that H₂ or CH₄ reacts at a collision with a metal were 1.6 decades off, too high in 12, which passes (rev-vdW-DF2 was 1.0 decades off, too high in 10, and passes). The 43 full layers' densities were 27% off, which misses. On metals the outcome was right for 42 of 43 molecules that react on heating, and 18 of 27 that leave whole, which misses. Another 5 of its slowest cases hadn't ended. No rate was checked for a precursor of Mo, Ru or Hf, on a native oxide, or for any precursor on a layer.", "Outside the rates, energies are electronic ones, extrapolated to no smearing, with no zero-point, thermal or entropy terms and no spin–orbit coupling. They hold for this slab and coverage, and the slab's size wasn't varied for this case.", "The layer is one small, perfect patch, and its neighbours' rearranging adds noise to every energy. A molecule beside a gap, a step or an earlier loss may go much sooner. One that has made further bonds to the face or to its neighbours, which this layer leaves out, may go much later.", "These are calculated steps on ideal slabs, and no forecast of whether or where a film grows, even where the methods agree. A rule that we built on such steps called 22 of 50 published cases of selective deposition rightly (44%), where always saying “no selectivity” gets 25."], "doubts": ["An acid's layer on a metal may also decompose by C–H scission, which wasn't searched, and so may go far sooner than this.", "Some of these results are doubtful; see the notes after them."], "reactions": [{"sort": "P–O scission, with which other bonds in the layer change too", "equation": "2 PC₈H₁₈O₃* → PC₈H₁₈O₂* + PC₈H₁₇O₃* + HO*", "reacting_bonds": {"where_the_path's_search_began": "with the P brought to a Cu atom bonded to nine Cu and one O, for the first molecule that was tried", "bonds_to_break": ["P117–O118"], "pairs_that_the_search_drew_together": ["P117–Cu83"]}, "outcome": "One saddle was found on the path. Another proposed path has a saddle 1.36 eV lower in r²SCAN+rVV10, but was passed over, as its product was poorer or its other stages higher or not found.", "doubts": ["Some of these results are doubtful; see the notes after them."], "values": [{"quantity": "energy of the highest saddle, from the surface before it", "eV": {"r²SCAN+rVV10": 2.62, "optB88-vdW": 2.68, "rev-vdW-DF2": 2.6, "RPBE": 3.42}, "agreement": "The slab's 3 methods with dispersion agree on the sign, and span 0.08 eV, or 3% of r²SCAN+rVV10's value. RPBE, without dispersion, has the same sign as r²SCAN+rVV10."}, {"quantity": "reaction energy with all the products on the surface, from the surface before it", "eV": {"r²SCAN+rVV10": 2.03, "optB88-vdW": 2.22, "rev-vdW-DF2": 2.17, "RPBE": 2.89}, "agreement": "The slab's 3 methods with dispersion agree on the sign, and span 0.19 eV, or 9% of r²SCAN+rVV10's value. RPBE, without dispersion, has the same sign as r²SCAN+rVV10."}], "states": [{"state": "the path's start", "is": "a minimum", "energy_eV": 0.0, "lengths_Å": {"P117–O118": 1.54, "P117–Cu83": 2.92}, "other_bonds_since_the_reactants": "Cu83–O119, Cu91–O179, Cu96–O238, Cu97–O239, Cu98–O118, Cu100–O209, Cu102–O299, Cu105–O298 and 1 more formed, and Cu83–O118, Cu84–O119, Cu90–O299, Cu91–O178, Cu92–O179, Cu97–O238, Cu98–O239 and Cu101–O209 parted"}, {"state": "the saddle", "is": "a saddle", "energy_eV": 2.62, "lengths_Å": {"P117–O118": 2.15, "P117–Cu83": 2.27}, "imaginary_wavenumber_per_cm": 149, "bonded_neighbours_Å": {"Cu83": "P117 2.27, 9 Cu at 2.45 to 2.55", "P117": "O119 1.59, O120 1.59, O118 2.15, C116 1.83, Cu83 2.27", "O118": "H348 1.01, Cu98 1.93, P117 2.15"}, "bader_charges_e": {"Cu83": 0.04, "P117": 2.52, "O118": -1.16}, "work_function_eV": 4.03, "dipole_e_Å": 0.74, "other_bonds_since_the_reactants": "Cu86–O178, Cu96–O238, Cu97–O239, Cu98–O118 and O118–H348 formed, and Cu83–O118, Cu97–O238, Cu98–O239 and O330–H348 parted"}, {"state": "the path's end", "is": "a minimum", "energy_eV": 2.03, "lengths_Å": {"P117–O118": 3.39, "P117–Cu83": 2.27}, "bonded_neighbours_Å": {"Cu83": "P117 2.27, 9 Cu at 2.46 to 2.60", "P117": "O119 1.57, O120 1.61, C116 1.85, Cu83 2.27", "O118": "H348 0.98, Cu98 1.94, Cu102 1.98, Cu103 2.00"}, "bader_charges_e": {"Cu83": 0.05, "P117": 2.29, "O118": -1.21}, "work_function_eV": 4.05, "dipole_e_Å": 0.73, "other_bonds_since_the_reactants": "Cu96–O238, Cu97–O239, Cu98–O118, Cu102–O118, Cu103–O118, Cu105–O298, Cu106–O299 and O118–H348 formed, and Cu83–O118, Cu97–O238, Cu98–O239 and O330–H348 parted"}], "vibrations_at_its_top": {"method": "r²SCAN+rVV10, harmonic, with imaginary wavenumbers written as negative", "moving_atoms": "HO3P", "zero_point_energy_less_the_reactants_eV": -0.07, "wavenumbers_per_cm": [2821, 1135, 951, 923, 837, 577, 502, 479, 433, 365, 326, 260, 242, 175, -109]}, "positions_Å": {"the saddle": "Cu83 -1.49 2.53 12.11; Cu98 -3.63 1.24 12.21; C116 -1.83 3.51 15.74; P117 -1.09 2.59 14.34; O118 -2.92 1.54 13.98; O119 0.26 3.38 14.06; O120 -0.60 1.27 15.08; H348 -3.67 1.94 14.55", "the path's end": "Cu83 -1.53 2.52 12.23; Cu98 -3.73 1.34 12.03; Cu102 -3.72 -1.28 12.14; Cu103 -1.43 0.04 12.21; C116 -1.56 3.32 15.98; P117 -0.94 2.54 14.42; O118 -3.06 0.12 13.38; O119 0.46 3.16 14.11; O120 -0.70 1.08 15.06; H348 -3.46 0.64 14.10"}, "notes_on_the_results": {"doubts": ["By the path's start, Cu91–O179, Cu96–O238, Cu100–O209 and Cu105–O298 formed, and Cu92–O179 and Cu101–O209 parted too. The energies include that.", "By the path's end, O330–H348 parted too. The energies include that."]}}, {"sort": "P–C scission", "equation": "C₈H₁₈O₃P* → C₈H₁₇* + HO₃P*", "reacting_bonds": {"where_the_path's_search_began": "with the C brought to a Cu atom bonded to nine Cu and one O, for the second molecule that was tried", "bonds_to_break": ["P327–C326"], "pairs_that_the_search_drew_together": ["C326–Cu94"]}, "outcome": "One saddle was found on the path.", "doubts": ["Some of these results are doubtful; see the notes after them."], "values": [{"quantity": "energy of the highest saddle, from the surface before it", "eV": {"r²SCAN+rVV10": 2.75, "optB88-vdW": 2.5, "rev-vdW-DF2": 2.57, "RPBE": 2.45}, "agreement": "The slab's 3 methods with dispersion agree on the sign, and span 0.25 eV, or 9% of r²SCAN+rVV10's value. RPBE, without dispersion, has the same sign as r²SCAN+rVV10."}, {"quantity": "reaction energy with all the products on the surface, from the surface before it", "eV": {"r²SCAN+rVV10": 2.61, "optB88-vdW": 2.37, "rev-vdW-DF2": 2.47, "RPBE": 2.38}, "agreement": "The slab's 3 methods with dispersion agree on the sign, and span 0.24 eV, or 9% of r²SCAN+rVV10's value. RPBE, without dispersion, has the same sign as r²SCAN+rVV10."}], "states": [{"state": "the saddle", "is": "a saddle", "energy_eV": 2.75, "lengths_Å": {"P327–C326": 2.55, "C326–Cu94": 2.04}, "imaginary_wavenumber_per_cm": 68, "bonded_neighbours_Å": {"Cu94": "C326 2.04, O269 2.04, O148 2.12, P327 2.14, Cu89 2.53, Cu108 2.76", "C326": "H347 1.08, H346 1.10, C325 1.51, Cu94 2.04", "P327": "O328 1.53, O329 1.55, O330 1.57, Cu94 2.14"}, "bader_charges_e": {"Cu94": 0.62, "C326": -0.19, "P327": 2.96}, "work_function_eV": 3.53, "dipole_e_Å": 1.16, "other_bonds_since_the_reactants": "Cu82–O329, Cu94–Cu108, Cu94–O148, Cu94–O269 and Cu100–O208 formed, and Cu62–Cu94, Cu66–Cu94, Cu67–Cu94, Cu82–Cu94, Cu83–Cu94, Cu87–O179, Cu89–O329, Cu93–Cu94 and 4 more parted"}, {"state": "the path's end", "is": "a minimum", "energy_eV": 2.61, "lengths_Å": {"P327–C326": 3.02, "C326–Cu94": 2.01}, "bonded_neighbours_Å": {"Cu94": "O269 2.01, C326 2.01, P327 2.13, Cu89 2.42", "C326": "H347 1.09, H346 1.09, C325 1.51, Cu94 2.01", "P327": "O328 1.55, O329 1.56, O330 1.59, Cu94 2.13, Cu89 2.77"}, "bader_charges_e": {"Cu94": 0.58, "C326": -0.18, "P327": 2.78}, "work_function_eV": 3.75, "dipole_e_Å": 0.99, "other_bonds_since_the_reactants": "Cu82–O329, Cu94–O269, Cu94–P327, Cu98–O328 and Cu100–O208 formed, and Cu62–Cu94, Cu66–Cu94, Cu67–Cu94, Cu82–Cu94, Cu83–Cu94, Cu87–O179, Cu89–O329, Cu93–Cu94 and 4 more parted"}], "notes_on_the_results": {"doubts": ["Its top has no imaginary vibration among the atoms that were moved, so it's very flat, or needs more of the face to move.", "The path's start lies 1.33 eV above the surface before the step. No path up to it was converged, so a higher saddle may lie there.", "By the path's start, Cu104–O208 and Cu105–O209 formed, and Cu87–O179, Cu101–O209 and Cu104–O209 parted too. The energies include that.", "By the saddle, Cu100–O208 formed too. The energies include that."]}}], "rates": {"about": "Rates are by transition-state theory, from each named method's energies on r²SCAN+rVV10's structures, with a value for each temperature. The spread is the range of the methods' logarithms. rev-vdW-DF2 and optB88-vdW are close kin, so their agreement shows little. Gases are ideal, with their translation, rigid rotation, symmetry number and spin. Calculated vibrations are r²SCAN+rVV10's harmonic ones, of the whole molecule and of the surface's light atoms that it engages. A small imaginary one counts as real, and any under 50 cm⁻¹ is raised to that. Estimated vibrations come from a rule of ours, which turns a gas's rigid motions into soft vibrations and is fitted to calculated ones, so their prefactors are only typical ones. On 919 calculated states, most of them outside that fit, it misses the free energy's thermal part by 12% on average (about 13-fold in a rate at 280 °C), and by far more with bulky ligands, so it's shifted to match a like calculated state where there is one. “At once” marks a constant over kT/h, about 10¹³ s⁻¹, where this theory fails and no spread is given. A reaction's rate is how fast an unreacted site is converted for good, if that were its only reaction. A product can fall back until its by-product leaves, or until a further step uses it up, which is assumed to take a second. Only the time that a site spends unreacted is counted, so a rate can exceed that step's. Tunnelling, other conformers and a weakly bound molecule's free gliding are left out, so the spread isn't the whole error. These are single steps on an ideal face, and not rates of growth.", "celsius": [150, 250, 350, 450], "reactions": [{"equation": "2 PC₈H₁₈O₃* → PC₈H₁₈O₂* + PC₈H₁₇O₃* + HO*", "note": "By r²SCAN+rVV10 at 150 °C its product mostly falls back, so its rate rests on the assumed further step, and would be higher if that is quicker, as when its parts move apart on the metal or one of them desorbs.", "vibrations": "calculated and estimated", "over_its_transition_state": {"log10_prefactor_per_second_at_250_C": 13.4, "arrhenius_activation_energy_eV_at_250_C": {"r²SCAN+rVV10": 2.59, "rev-vdW-DF2": 2.57, "optB88-vdW": 2.65}, "log10_rate_constant_per_second": {"r²SCAN+rVV10": [-17.4, -11.5, -7.5, -4.6], "rev-vdW-DF2": [-17.2, -11.3, -7.4, -4.5], "optB88-vdW": [-18.2, -12.2, -8.1, -5.1], "spread": [1.0, 0.9, 0.7, 0.6]}}, "log10_reverse_rate_constant_per_second": {"r²SCAN+rVV10": [5.9, 7.4, 8.3, 9.1], "rev-vdW-DF2": [7.9, 8.9, 9.7, 10.2], "optB88-vdW": [7.4, 8.6, 9.4, 9.9], "spread": [2.0, 1.5, 1.4, 1.1]}, "log10_rate_of_first_reaching_its_product_per_site_per_second": {"r²SCAN+rVV10": [-17.4, -11.5, -7.5, -4.6], "rev-vdW-DF2": [-17.2, -11.3, -7.4, -4.5], "optB88-vdW": [-18.2, -12.2, -8.1, -5.1], "spread": [1.0, 0.9, 0.7, 0.6]}, "log10_rate_per_site_per_second_if_it_were_the_only_reaction": {"r²SCAN+rVV10": [-23.4, -18.9, -15.9, -13.7], "rev-vdW-DF2": [-25.1, -20.3, -17.0, -14.7], "optB88-vdW": [-25.6, -20.7, -17.4, -15.0], "spread": [2.2, 1.8, 1.5, 1.3]}}, {"equation": "C₈H₁₈O₃P* → C₈H₁₇* + HO₃P*", "note": "By r²SCAN+rVV10 at 150 °C its product mostly falls back, so its rate rests on the assumed further step, and would be higher if that is quicker, as when its parts move apart on the metal or one of them desorbs.", "vibrations": "estimated", "over_its_transition_state": {"log10_prefactor_per_second_at_250_C": 13.4, "log10_rate_constant_per_second": {"r²SCAN+rVV10": [-19.0, -12.8, -8.6, -5.6], "rev-vdW-DF2": [-16.9, -11.1, -7.1, -4.3], "optB88-vdW": [-16.0, -10.4, -6.6, -3.8], "spread": [3.0, 2.4, 2.0, 1.8]}}, "log10_rate_per_site_per_second_if_it_were_the_only_reaction": {"r²SCAN+rVV10": [-30.3, -24.5, -20.6, -17.8], "rev-vdW-DF2": [-28.5, -23.1, -19.4, -16.7], "optB88-vdW": [-27.4, -22.2, -18.7, -16.1], "spread": [2.9, 2.3, 1.9, 1.7]}}]}, "notes_on_the_results": {"doubts": ["In 2 PC₈H₁₈O₃* → PC₈H₁₈O₂* + PC₈H₁₇O₃* + HO* nothing was followed to the gas. Its products lie where the path ended, which may be far above their lowest places. So the molecule may decompose nearly as fast as it crosses that top.", "In C₈H₁₈O₃P* → C₈H₁₇* + HO₃P* nothing was followed to the gas. Its products lie where the path ended, which may be far above their lowest places. So the molecule may decompose nearly as fast as it crosses that top.", "At the top of C₈H₁₈O₃P* → C₈H₁₇* + HO₃P* one of the face's Cu atoms is pulled 2.3 Å out of it. The top's energy includes that, so it isn't the reaction's on a flat face."]}, "run_times": ["r²SCAN+rVV10 relaxation, with the learned potential PET-MAD choosing the steps (348 atoms): 765 s on 32 vCPUs (Intel Xeon).", "r²SCAN+rVV10 single point, with a search for lower electronic states, 7 runs (348 atoms): 1,071 to 4,441 s each on 32 vCPUs (AMD EPYC, Intel Xeon).", "search for the step's paths with the learned potential PET-MAD and D3(BJ), 2 runs (348 atoms): 12,258 to 13,427 s each on 32 vCPUs (AMD EPYC, Intel Xeon).", "r²SCAN+rVV10 search for saddles and their ends in the DFT code, with the learned potential PET-MAD choosing the steps, 2 runs (348 atoms): 3,768 to 27,670 s each on 32 vCPUs (AMD EPYC).", "rev-vdW-DF2 single point, with a search for lower electronic states (348 atoms): 945 s on 32 vCPUs (Intel Xeon).", "optB88-vdW single point, with a search for lower electronic states (348 atoms): 825 s on 32 vCPUs (Intel Xeon).", "RPBE single point, with a search for lower electronic states (348 atoms): 909 s on 32 vCPUs (Intel Xeon).", "rev-vdW-DF2 single points on 2 structures in the DFT code, with a search for lower electronic states, 2 runs (348 atoms): 1,459 to 1,943 s each on 32 vCPUs (AMD EPYC).", "optB88-vdW single points on 2 structures in the DFT code, with a search for lower electronic states, 2 runs (348 atoms): 2,302 to 4,009 s each on 32 vCPUs (Intel Xeon).", "RPBE single points on 2 structures in the DFT code, with a search for lower electronic states, 2 runs (348 atoms): 1,497 to 4,615 s each on 32 vCPUs (AMD EPYC, Intel Xeon).", "r²SCAN+rVV10 force constants by finite differences in the DFT code, 6 runs (348 atoms): 913 to 5,527 s each on 32 vCPUs (AMD EPYC, Intel Xeon)."]}